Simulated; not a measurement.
{"material": "amorphous Hf₆₄Al₃₆ oxynitride with 48% N", "family": "amorphous high-κ oxides", "design": {"base": "Al", "second": "Hf", "second_percent": 64, "third": null, "third_percent": 0, "fourth": null, "fourth_percent": 0, "nitrogen": 48}, "nominal_atomic_percent": {"Al": 14.59, "Hf": 25.93, "N": 28.55, "O": 30.93}, "method": "One cell of this glass, which learned potentials quenched from the melt and DFT then relaxed. One cell's values scatter about the glass's. Springs kept the hot anions from pairing. So fast a quench leaves more disorder than a real glass has, and the composition may really crystallise or unmix. VASP then calculated the cells in r²SCAN+rVV10 at one k-point, without spin. A cell counts as relaxed if no force is over 0.15 eV/Å. A learned potential proposes how the ions follow a strain or a field, and directions in which it slides are pinned. That can leave one cell's modulus a fifth too high. The moduli are Voigt's averages, an upper bound. Neighbours are counted within 1.32 times the cation's usual distance to its three nearest anions, and their means are over the cations. The mean bond length averages each kind of bond's median. The formation energy is from the elements' crystals and molecules, whose runs had their own cutoff and k-meshes, with no correction. The electrons' responses are plain r²SCAN's. The spectrum is of independent electrons on a finer mesh, with the empty bands raised by HSE06's shift. Tauc's line is fitted where α is 30,000 to 200,000 per cm, and no gap is given where it ends well below the cells' lowest transitions. The index is at 633 nm, from ε∞ in a finite field, with that spectrum's dispersion.", "check_against_measurements": {"summary": "Against measurements on dense films and bulk glasses of oxides and oxynitrides, this method's mean error, and its root-mean-square error in a change, were: density 1% low and 5% (45 cases); Young's modulus 18% low and 21% (29 cases); index 1% high and 3% (34 cases); dielectric constant κ 3% low and 37% (76 cases); Tauc gap 13% low and 23% (31 cases, and 1 with no value). Over amorphous materials of all sorts, they were 1% high and 2% for 50 bond lengths, and 1% high and 13% for 53 coordination numbers. No formation energy or thermal conductivity was compared.", "properties": {"density": {"bar": "met", "least_change_taken_as_resolved": "12%"}, "Young's modulus": {"bar": "missed, with an error in a change of 21% (23% among films), against a bar of 11% and 64% for predicting no change", "least_change_taken_as_resolved": "26%"}, "refractive index": {"bar": "missed, with an error in a change of 4.1% among films, against a bar of 3.5% and 19% for predicting no change", "least_change_taken_as_resolved": "7%"}, "dielectric constant κ": {"bar": "missed, with an error in a change of 37% (45% among films), against a bar of 15% and 90% for predicting no change", "least_change_taken_as_resolved": "57%"}, "Tauc gap": {"bar": "missed, with an error in a change of 23%, against a bar of 9% and 39% for predicting no change", "least_change_taken_as_resolved": "26%"}, "mean bond length": {"bar": "missed, with an error in a change of 2.7% among films, against a bar of 2% and 22% for predicting no change", "least_change_taken_as_resolved": "4%"}, "mean coordination number": {"bar": "missed, with an error in a change of 13% (15% among films), against a bar of 10% and 69% for predicting no change", "least_change_taken_as_resolved": "17%"}}}, "atoms_in_the_cell": {"Al": 15, "Hf": 26, "N": 29, "O": 31}, "density_g_per_cm3": 8.072, "youngs_modulus_gpa": 175.777, "mean_coordination": 5.268, "mean_bond_length_angstrom": 2.051, "formation_energy_ev_per_atom": -2.561, "bulk_modulus_gpa": 147.198, "shear_modulus_gpa": 67.556, "failures": [], "structure_from_the_learned_potential": {"cubic_cell_side_angstrom": 10.691, "positions_angstrom": {"Al": [[1.474, 1.178, 7.443], [8.049, 8.735, 7.408], [5.805, 4.059, 7.736], [1.596, 10.182, 10.062], [0.077, 9.472, 3.277], [8.18, 8.188, 1.856], [0.566, 2.084, 0.823], [5.738, 8.229, 5.936], [2.369, 0.148, 5.043], [9.989, 6.527, 6.883], [5.437, 10.438, 3.804], [1.751, 8.918, 7.297], [7.077, 3.15, 10.26], [1.75, 6.951, 0.301], [8.012, 10.373, 4.94]], "Hf": [[3.862, 6.431, 7.621], [6.689, 0.967, 7.758], [7.381, 9.739, 10.414], [8.137, 1.182, 2.078], [2.709, 4.547, 2.699], [7.105, 6.553, 9.796], [1.408, 3.834, 8.562], [7.346, 4.935, 2.146], [10.173, 5.085, 0.342], [3.114, 0.105, 2.179], [3.873, 1.954, 10.543], [0.119, 6.508, 3.193], [4.447, 5.026, 10.387], [0.1, 1.676, 3.985], [7.447, 2.778, 5.264], [3.851, 2.559, 5.811], [3.059, 7.799, 4.096], [5.146, 7.438, 1.726], [10.179, 8.237, 9.345], [5.297, 2.61, 2.816], [9.01, 3.782, 8.233], [8.136, 7.378, 4.538], [4.451, 9.265, 9.49], [0.461, 4.388, 5.434], [5.115, 5.451, 4.692], [9.723, 0.831, 9.154]], "N": [[8.618, 7.92, 0.059], [6.095, 5.694, 0.678], [10.606, 4.873, 7.416], [3.203, 8.264, 8.24], [5.746, 2.327, 6.622], [8.696, 9.806, 8.714], [7.099, 2.91, 1.409], [0.2, 3.403, 10.282], [9.75, 6.118, 5.077], [1.195, 5.692, 1.563], [3.952, 3.722, 1.197], [9.508, 8.181, 3.059], [6.986, 7.044, 2.768], [4.23, 9.096, 2.866], [6.67, 4.193, 3.93], [5.872, 8.305, 10.557], [4.009, 3.696, 4.094], [5.356, 3.241, 9.465], [8.277, 4.737, 9.929], [0.922, 10.271, 8.341], [3.952, 0.92, 4.108], [5.568, 5.915, 8.576], [4.205, 7.229, 5.713], [3.261, 10.429, 10.67], [6.516, 9.342, 4.727], [1.348, 0.099, 3.294], [7.96, 2.102, 8.858], [6.793, 1.293, 3.767], [4.011, 6.22, 3.054]], "O": [[4.506, 4.586, 6.538], [2.478, 2.115, 8.955], [0.32, 0.534, 0.024], [0.852, 0.989, 5.714], [2.838, 5.166, 8.94], [1.189, 3.355, 3.724], [7.438, 9.846, 1.793], [2.011, 3.41, 6.541], [10.635, 2.198, 7.915], [8.034, 0.877, 6.24], [0.395, 7.768, 7.456], [7.519, 4.182, 6.969], [1.326, 8.152, 3.06], [5.792, 0.153, 9.411], [3.512, 6.909, 0.306], [9.529, 3.04, 5.051], [2.23, 1.883, 1.284], [3.071, 0.817, 6.642], [4.863, 1.112, 1.49], [8.505, 0.707, 0.173], [9.312, 5.293, 2.199], [8.652, 7.137, 8.013], [0.386, 6.387, 9.818], [8.799, 8.909, 5.833], [1.04, 8.594, 0.002], [6.689, 6.684, 5.72], [2.14, 9.146, 5.559], [9.335, 0.101, 3.744], [9.989, 2.089, 2.089], [1.66, 5.817, 4.454], [6.294, 9.019, 7.467]]}}, "structure_relaxed_by_dft": {"cubic_cell_side_angstrom": 10.695, "positions_angstrom": {"Al": [[1.499, 1.185, 7.454], [8.058, 8.763, 7.399], [5.799, 4.076, 7.741], [1.598, 10.173, 10.051], [0.071, 9.486, 3.29], [8.183, 8.184, 1.845], [0.568, 2.06, 0.812], [5.722, 8.21, 5.961], [2.388, 0.163, 5.037], [9.98, 6.536, 6.884], [5.416, 10.435, 3.819], [1.752, 8.924, 7.29], [7.099, 3.138, 10.266], [1.751, 6.943, 0.281], [7.965, 10.42, 4.915]], "Hf": [[3.831, 6.411, 7.632], [6.668, 0.98, 7.768], [7.401, 9.758, 10.42], [8.151, 1.179, 2.075], [2.711, 4.557, 2.711], [7.103, 6.567, 9.782], [1.408, 3.833, 8.574], [7.348, 4.932, 2.139], [10.175, 5.072, 0.34], [3.101, 0.101, 2.155], [3.909, 1.929, 10.533], [0.101, 6.516, 3.19], [4.445, 5.021, 10.432], [0.099, 1.681, 3.995], [7.458, 2.798, 5.272], [3.845, 2.576, 5.826], [3.038, 7.787, 4.103], [5.157, 7.473, 1.746], [10.192, 8.234, 9.338], [5.288, 2.592, 2.824], [9.021, 3.79, 8.222], [8.116, 7.41, 4.546], [4.458, 9.219, 9.498], [0.465, 4.404, 5.439], [5.111, 5.45, 4.703], [9.739, 0.841, 9.145]], "N": [[8.626, 7.928, 0.047], [6.108, 5.705, 0.67], [10.62, 4.889, 7.428], [3.192, 8.26, 8.236], [5.755, 2.362, 6.614], [8.705, 9.823, 8.716], [7.106, 2.903, 1.421], [0.195, 3.378, 10.277], [9.757, 6.133, 5.074], [1.202, 5.702, 1.559], [3.972, 3.694, 1.221], [9.504, 8.192, 3.053], [6.99, 7.05, 2.76], [4.216, 9.09, 2.883], [6.664, 4.184, 3.927], [5.903, 8.302, 10.569], [4.013, 3.702, 4.095], [5.371, 3.245, 9.471], [8.289, 4.74, 9.937], [0.926, 10.278, 8.335], [3.951, 0.937, 4.106], [5.544, 5.93, 8.584], [4.194, 7.21, 5.716], [3.267, 10.404, 10.67], [6.495, 9.321, 4.734], [1.351, 0.107, 3.306], [7.973, 2.107, 8.846], [6.812, 1.267, 3.788], [4.024, 6.227, 3.054]], "O": [[4.493, 4.591, 6.55], [2.49, 2.103, 8.951], [0.323, 0.508, 0.02], [0.896, 1.026, 5.715], [2.848, 5.148, 8.974], [1.176, 3.375, 3.729], [7.45, 9.849, 1.788], [2.017, 3.435, 6.556], [10.656, 2.21, 7.911], [8.008, 0.879, 6.26], [0.393, 7.775, 7.446], [7.517, 4.202, 6.986], [1.306, 8.161, 3.087], [5.768, 0.144, 9.423], [3.522, 6.931, 0.301], [9.541, 3.037, 5.093], [2.24, 1.855, 1.255], [3.101, 0.821, 6.651], [4.865, 1.096, 1.482], [8.513, 0.734, 0.159], [9.316, 5.301, 2.195], [8.655, 7.154, 8.007], [0.388, 6.37, 9.815], [8.783, 8.945, 5.817], [1.044, 8.584, 10.678], [6.685, 6.673, 5.715], [2.159, 9.163, 5.559], [9.341, 0.116, 3.762], [10.012, 2.072, 2.089], [1.671, 5.826, 4.441], [6.295, 9.004, 7.488]]}}, "run_times": ["melt and quench on the learned potential PET-MAD-S 1.6 (with VASP's single points, to correct its pressure), 5 runs (99 to 101 atoms): 5,675 to 7,960 s each on 4 vCPUs (AMD EPYC).", "r²SCAN+rVV10 relaxation in VASP, 6 runs (99 to 101 atoms): 381 to 1,025 s each on 16 vCPUs (AMD EPYC, Intel Xeon).", "r²SCAN response to a field in VASP, 4 runs (99 to 101 atoms): 874 to 1,626 s each on 16 vCPUs (AMD EPYC, Intel Xeon).", "r²SCAN+rVV10 force constants in VASP, 4 runs (99 to 101 atoms): 406 to 815 s each on 16 vCPUs (AMD EPYC, Intel Xeon).", "r²SCAN+rVV10 elastic constants in VASP, 6 runs (99 to 101 atoms): 728 to 1,077 s each on 16 vCPUs (AMD EPYC, Intel Xeon).", "HSE06 levels in VASP, 4 runs (99 to 101 atoms): 244 to 270 s each on 16 vCPUs (AMD EPYC, Intel Xeon).", "r²SCAN optical spectrum in VASP, 4 runs (99 to 101 atoms): 727 to 981 s each on 16 vCPUs (AMD EPYC).", "melt and quench on the learned potential PET-MAD-S 1.6 (99 atoms): 4,198 s on 4 vCPUs (Intel Xeon)."]}